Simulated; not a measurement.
{"formula": "ZnGa2S4", "space_group": "P-42m", "property": "point defect", "of": {"defect": "Al on Zn's site"}, "method": {"name": "HSE06 supercell at one k-point, with the atoms held where r²SCAN left them after a search in PBEsol, and corrected for its size", "program": "VASP 6.6.1, with our DFT code for the band gap and the permittivities, and pydefect 0.10.1 for the correction"}, "notes": ["Charges from +1 to −1 were calculated, in a supercell of 56 atoms whose images lie 10.8 Å apart. There, at one mean-value k-point, away from Γ, VASP relaxed ten defect structures with PBEsol, and then, with r²SCAN, the best at each charge that the defect held. A relaxation stops, often at its first step in the second functional, once it is predicted to gain under 4 meV more in the first or 8 meV in the second, and that gain is counted. One that runs out of steps may have up to 50 meV left. The size correction (after Kumagai and Oba) uses a static permittivity of 8.5 to 9.1 by axis.", "Only the nearest neighbours are listed, so longer bonds may be left out.", "The remaining notes are on the crystal's structure and ground state.", "A real form can lie above another if it is made at high pressure or temperature. DFT can also misrank two forms, as r²SCAN puts rutile above anatase, and hcp Co above bcc.", "The gap in r²SCAN is typically 20 to 30% too narrow, by our tests."], "caution": "Some of these results are doubtful; see the notes after them.", "values": {"host_band_gap_eV": 3.17, "stable_charges": [1, 0], "transition_levels": [{"charges": "+1/0", "above_valence_band_eV": 3.13, "below_conduction_band_eV": 0.04, "kind": "shallow donor"}]}, "structure": {"cell": {"a": 5.191, "c": 5.387}, "sites": [["Zn", "1a", 0, 0, 0], ["Ga", "2f", 0.5, 0, 0.5], ["S", "4n", 0.2621, 0.2621, 0.2453]], "relaxed_in": "r²SCAN", "starting_structure": "a calculated one from the Materials Project"}, "ground_state": {"method": "r²SCAN", "program": "our DFT code", "energy_above_hull_meV_per_atom": 9, "magnetic_order": "none"}, "notes_on_the_results": {"notes": ["VASP then ran HSE06 on four of the defect's structures and on the perfect cell, with the atoms held. Those are the states that were stable in r²SCAN or might become so, and the hybrid hasn't tested any other charge. The valence-band top is the perfect cell's highest level, moved by r²SCAN's step from its k-point to the true top, and the gap of 3.2 eV is HSE06's by our DFT code.", "As the Fermi level rises through the gap, the defect's charge goes from +1 to 0. (+1/0) is shallow: no deeper state of its electron was found, and a hydrogen-like model with a calculated band mass of 0.24 free-electron masses binds it by roughly 0.042 eV. No negative state was found to be stable in the gap (though the crossing (+1/−1) lies only 0.10 eV inside the conduction band).", "Counting from the valence-band top, the study from r²SCAN's energies, in the same gap, has (+1/0) shallow, about 0.042 eV from the conduction-band bottom by a hydrogen-like model.", "At a charge of +1, it has 4 S at 2.29 Å, where Zn had 4 S at 2.33 Å.", "These further numbers aren't settled. Another state at a charge of 0 isn't counted, since some of the charge is in a band. If it is counted, then by HSE06's own states, at +1, 0 and −1, (+1/0) lies 0.26 eV inside the conduction band. The energy of so spread an electron depends on the cell. At its one k-point, the perfect crystal's lowest empty level lies 0.63 eV above the conduction-band bottom, and the electron gains up to 0.11 eV by exchange with itself.", "A shallow level's depth isn't the hybrid's own, since the model takes its mass and permittivity from the study in r²SCAN. HSE06 often makes so wide a gap too narrow, by a few tenths of an eV or, in the widest, by over 2 eV, so levels may lie further from one edge or both than is given, and one just inside the true gap may be missed.", "The remaining notes are on the crystal's structure and ground state.", "The crystal lies 9 meV per atom above another structure of this formula, one from the Materials Project in space group I-4."], "on_the_method": {"known_error": "Twenty donors' levels were 0.13 eV from measured ones on average, but the eight deeper than 0.1 eV were 0.3 off and the worst 1.2."}}, "run_times": {"this_property": ["Our DFT code, r²SCAN single point (7 atoms, 54 k-points): 8 s on 4 vCPUs (Intel Xeon).", "Our DFT code, HSE06 single point with band energies, 2 runs (7 atoms, 54 k-points): 19 s (bands at 1 k-point) and 43 s (bands at 4 k-points) on 16 vCPUs (Intel Xeon).", "Our DFT code, r²SCAN single point with band energies (7 atoms, 128 k-points, bands at 4 k-points): 9 s on 4 vCPUs (Intel Xeon).", "Our DFT code, r²SCAN DFPT Γ-point phonons, permittivity and Born charges with their ground state (7 atoms, 96 k-points, further k-points of its own for the field's response): 44 s on 4 vCPUs (AMD EPYC 9R45).", "pydefect, finite-size charge corrections, 14 runs: 2 to 3 s each on 4 vCPUs, summing to 30 s.", "Its runs, timed or not, include those on the perfect crystal, and the semilocal search for the defect's structures."]}}